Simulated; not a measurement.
{"formula": "CsTa3O6(SeO3)2", "space_group": "P-3m1", "property": "point defect", "of": {"defect": "interstitial Ta"}, "method": {"name": "r²SCAN supercell at one k-point, searched from several starting structures in PBEsol, corrected for its size, and set against HSE06's band edges", "program": "VASP 6.6.1, with our DFT code for the band edges and the permittivity, and pydefect 0.10.1 for the correction"}, "notes": ["Charges from +5 to +1 were calculated, in a supercell of 54 atoms whose images lie 9.6 Å apart. There, at one mean-value k-point, away from Γ, VASP relaxed 14 defect structures with PBEsol, and then, with r²SCAN, the best at each charge that the defect held. A relaxation stops, often at its first step in the second functional, once it is predicted to gain under 4 meV more in the first or 8 meV in the second, and that gain is counted. One that runs out of steps may have up to 50 meV left. The size correction (after Kumagai and Oba) uses a static permittivity of 8 to 61 by axis.", "The band edges are HSE06's, by our DFT code, 4.1 eV apart. Aligned by the mean electrostatic potential, HSE06's valence-band top lies 0.71 eV below r²SCAN's, and its conduction-band bottom 0.29 eV above r²SCAN's, whose gap is 3.14 eV with the supercell's settings. These values leave out spin–orbit coupling, which narrows the ground state's gap by 0.08 eV. Unless it is said below, a deep level stays put while those edges move, so its depth changes by that edge's shift.", "Each charge's spin was chosen at a k-point that splits degenerate levels, and in PBEsol unless another came close there, so a higher one may be the true one. Only its likeliest places were calculated, so a lower one may have been missed. Only the nearest neighbours are listed, so longer bonds may be left out.", "The remaining notes are on the crystal's structure and ground state.", "In a wide-gap oxide of Ti, V, Nb, Ta, Mo or W, the gap in r²SCAN is typically 0 to 15% below the measured edge of absorption, by our tests."], "caution": "Some of these results are doubtful; see the notes after them.", "values": {"stable_charges": null, "transition_levels": null, "formation_energy_with_fermi_level_at_valence_band_top_eV": null, "formation_energy_with_fermi_level_in_mid_gap_eV": null}, "structure": {"cell": {"a": 5.549, "c": 10.662}, "sites": [["Cs", "1a", 0, 0, 0], ["Ta", "1b", 0, 0, 0.5], ["Ta", "2d", "1/3", "2/3", 0.3016], ["Se", "2d", "1/3", "2/3", 0.7501], ["O", "6i", 0.1658, 0.8342, 0.3918], ["O", "6i", 0.4925, 0.5075, 0.8233]], "relaxed_in": "r²SCAN", "starting_structure": "a measured one from the Crystallography Open Database"}, "ground_state": {"method": "r²SCAN", "program": "our DFT code", "energy_above_hull_meV_per_atom": 0, "magnetic_order": "none"}, "notes_on_the_results": {"notes": ["The defect's levels aren't settled, since at a charge of +1 the whole cell rearranged. Started from the same rearrangement, the perfect supercell gains nothing that matters in PBEsol, so the rearrangement is the defect's own, and reaches too far for this cell.", "The study goes on without counting those runs of the defect, so none of the numbers below is settled. As the Fermi level rises through the gap, the defect's charge goes from +5 to +2, then +1, then 0. (+5/+2) isn't settled: at a charge of +3, a further electron may well be held like the one before it, but this method can't show by how much. The charge of +2 may not be stable at all, since the state at a charge of +3 may lie lower. (+2/+1) lies 3.08 eV above the valence-band top and 1.07 eV below the conduction-band bottom. (+1/0) isn't settled: at a charge of 0, its electron might trap itself in so polar a crystal, and no distortion that would trap it was calculated. It isn't known whether the defect can turn negative.", "At a charge of +2, with one unpaired electron and 62% of the atoms' spin on one Se, it has 5 O at 1.88 to 2.18 Å, and one Se atom has moved 1.2 Å off its site. At a charge of +1, it has 5 O at 1.86 to 2.14 Å, and one O atom has moved 1.5 Å off its site. At a charge of +5, it has 5 O at 1.88 to 2.20 Å.", "Formation energy, not settled: 2.14 eV with the Fermi level in mid-gap (−8.22 eV at the valence-band top and 8.04 eV or less at the conduction-band bottom), under the conditions of growth that favour the defect most, with a chemical potential, counted from the element at 0 K, of −7.45 eV for Ta, in equilibrium with elemental Se, solid Cs₃Ta₅O₁₄ from the Materials Project and solid CsTa₅O₁₃ (structure by analogy). Under the conditions that favour it least, it costs 0.95 eV more. Where the energy is below zero, the defect would form until it had moved the Fermi level.", "At a charge of +1 the defect can capture a hole from the valence-band top, which frees 3.08 eV. Its luminescence isn't settled, since its levels aren't, so these numbers are only for information. The atoms then move, by 8.3 amu^½ Å in mass-weighted distance, and give 1.76 eV to phonons, so the emission peaks at 1.32 eV. Of that relaxation, 0.60 eV is the correction for the cell's size, mostly for the ions' polarisation beyond it. The motion and its forces are only those within the cell. By the forces that set off that motion, the phonons' mean energy is 39 meV, and so the Huang–Rhys factor is 45. That makes the band 0.62 eV wide at half its height in the cold, and 0.77 eV at 300 K. The two states' parabolas cross 0.25 eV up, which is the classical barrier to capture without light. Any error in HSE06's gap passes into these energies.", "At a charge of +3 and +1 at least one starting structure didn't settle, or rearranged the whole cell, and is left out. Where Ta has a partly filled d or f shell, its levels are less sure, since r²SCAN misplaces such a shell. At a charge of +5 the correction for the cell's size is −0.2 eV. It takes the charge as a point, and hasn't been tested here at so high a charge, so what rests on that state is less sure than usual.", "These further numbers aren't settled. Another state at a charge of +1 isn't counted, since the whole cell rearranged. If it is counted, then by r²SCAN's own states, at +5, +4, +3, +2 and +1, (+5/+1) lies 1.32 eV below the conduction-band bottom, and (+4/+3) lies 0.01 eV inside the conduction band. With a calculated band mass of 0.94 free-electron masses, a hydrogen-like model would bind the electron at a charge of 0 by roughly 0.013 eV."], "on_the_method": {"known_error": "This sort of defect wasn't checked systematically, but donors' levels deeper than 0.1 eV were 0.4 eV from measured ones on average, and anion vacancies' 0.6 eV; formation energies were 0.5 eV off for Schottky and Frenkel pairs, nearly all in halides, and a like calculation of neutral oxygen vacancies was 0.8 eV off."}}, "run_times": {"this_property": ["Our DFT code, r²SCAN single point (18 atoms, 48 k-points): 10 s on 4 vCPUs (Intel Xeon).", "Our DFT code, HSE06 single point with band energies (18 atoms, 36 k-points, bands at 1 k-point): 47 s on 16 vCPUs (AMD EPYC).", "Our DFT code, r²SCAN single point with band energies (18 atoms, 81 k-points, bands at 4 k-points): 12 s on 4 vCPUs (Intel Xeon).", "Our DFT code, r²SCAN DFPT Γ-point phonons, permittivity and Born charges with their ground state (18 atoms, 48 k-points, further k-points of its own for the field's response): 40 s on 16 vCPUs (AMD EPYC).", "pydefect, finite-size charge corrections, 23 runs: 2 to 4 s each on 4 vCPUs (AMD EPYC), summing to 59 s.", "Its runs, timed or not, include those on the perfect crystal, and any on an element, but not those behind its hull of competing phases."]}}